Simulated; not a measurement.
{"formula": "LaPt2As2", "space_group": "I4/mmm", "property": "electric field gradients and quadrupole couplings", "method": {"name": "r²SCAN", "program": "dft", "known_error": "In our tests on 74 crystals, 83 quadrupole couplings of various elements lay typically 10% from the measured ones, and within 25% four times in five, though small ones can be far off."}, "notes": ["The gradients are for atoms at rest. Vzz is the tensor's principal value of largest size. A coupling is the size of eQVzz/h, for the isotope's tabulated quadrupole moment Q (Stone, IAEA, INDC(NDS)-0833, 2021).", "Spin–orbit coupling is left out, which can move the gradients at and beside Pt. In our tests it moved some heavy elements' by next to nothing, and Bi's in Bi₂Se₃ by over half."], "caution": "Some of these results are doubtful; see the notes after them.", "values": {"sites": {"La": {"Vzz_1e21_V_per_m2": -0.94, "asymmetry": 0.0, "isotope": "139La", "quadrupole_coupling_size_MHz": 4.69, "highest_NQR_line_MHz": 1.01}, "Pt": {"Vzz_1e21_V_per_m2": null}, "As": {"Vzz_1e21_V_per_m2": -7.53, "asymmetry": 0.0, "Vzz_axis": "along c", "isotope": "75As", "quadrupole_coupling_size_MHz": 56.6, "highest_NQR_line_MHz": 28.3}}}, "structure": {"cell": {"a": 4.588, "c": 9.605}, "sites": [["La", "2a", 0, 0, 0], ["Pt", "4e", 0, 0, 0.3583], ["As", "4d", 0, 0.5, 0.25]], "relaxed_in": "r²SCAN", "starting_structure": "a calculated one from the Alexandria database"}, "ground_state": {"method": "r²SCAN", "program": "dft", "energy_above_hull_meV_per_atom": 121, "magnetic_order": "none"}, "notes_on_the_results": {"notes": ["In 10²¹ V/m², Vzz comes out as −11.1 (asymmetry 0.00) at Pt. That isn't given as a value, since it's what is left of large parts that cancel, on which our codes have disagreed.", "By Löwdin's projections, As's p orbital along the axis of Vzz holds 1.27 electrons, and the two across it 1.13 each on average. These counts move charge from anions to cations, so they compare only between sites with like neighbours, and to about 0.03 electron. In our tests an imbalance of under 0.2 electron followed the gradient poorly.", "At La, a coarser mesh of k-points may change the gradient by up to a quarter, or by 0.04 × 10²¹ V/m² where it is small.", "The remaining notes are on the crystal's structure and ground state.", "Another structure of this formula, one built by analogy with a form of LaNi₂As₂, in space group P4/nmm, lies 51 meV per atom below the crystal."]}, "run_times": {"this_property": ["r²SCAN single point with electric field gradients, 2 runs (5 atoms): 33 s (2,025 k-points) and 55 s (3,888 k-points) on 4 vCPUs (Intel Xeon).", "r²SCAN single point (5 atoms, 864 k-points): 20 s on 4 vCPUs (Intel Xeon).", "Together these used 7.2 vCPU-minutes."]}}